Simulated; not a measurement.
{"formula": "Na2DyMoO4(PO4)", "space_group": "Ibca", "property": "electric field gradients and quadrupole couplings", "method": {"name": "r²SCAN", "program": "our DFT code", "known_error": "In our tests on 74 crystals, 83 quadrupole couplings of various elements lay typically 10% from the measured ones, and within 25% four times in five, though small ones can be far off."}, "notes": ["The gradients are for atoms at rest. Vzz is the tensor's principal value of largest size. A coupling is the size of eQVzz/h, for the isotope's tabulated quadrupole moment Q (Stone, IAEA, INDC(NDS)-0833, 2021). A site's number counts its element's sites in the structure's order.", "Any hyperfine field from the 4f moments of Dy is left out.", "The remaining notes are on the crystal's structure and ground state.", "Dy is calculated as trivalent, with its 4f electrons held in the core, so their moment and levels are left out. Its PAW file is pslibrary's, regenerated with an added f projector that was set by agreement with VASP.", "The gap in r²SCAN is usually too narrow, but the 4f levels that are left out, above all Pr's and Tb's, can really lie inside a wide gap, and make the real one narrower still."], "caution": "Some of these results are doubtful; see the notes after them.", "structure": {"cell": {"a": 6.883, "b": 12.072, "c": 17.924}, "sites": [["Na", "16f", 0.009, 0.0522, 0.1539], ["Dy", "8d", 0.25, 0.3208, 0], ["Mo", "8e", 0, 0.25, 0.3214], ["P", "8d", 0.25, 0.0681, 0], ["O", "16f", 0.0371, 0.1299, 0.768], ["O", "16f", 0.0749, 0.1474, 0.0075], ["O", "16f", 0.2093, 0.228, 0.3781], ["O", "16f", 0.2386, 0.0077, 0.5686]], "relaxed_in": "r²SCAN", "starting_structure": "a calculated one from the Materials Project"}, "values": {"sites": {"Na": {"Vzz_1e21_V_per_m2": -1.58, "asymmetry": 0.5, "Vzz_axis": "towards a neighbouring O", "isotope": "23Na", "quadrupole_coupling_size_MHz": 3.97, "highest_NQR_line_MHz": 2.07}, "Dy": {"Vzz_1e21_V_per_m2": null}, "Mo": {"Vzz_1e21_V_per_m2": -4.96, "asymmetry": 0.66, "isotope": "95Mo", "quadrupole_coupling_size_MHz": 2.64, "highest_NQR_line_MHz": 0.739}, "P": {"Vzz_1e21_V_per_m2": 1.4, "asymmetry": 0.14}, "O1": {"Vzz_1e21_V_per_m2": 1.53, "asymmetry": 0.23, "isotope": "17O", "quadrupole_coupling_size_MHz": 0.95, "highest_NQR_line_MHz": 0.282}, "O2": {"Vzz_1e21_V_per_m2": 8.18, "asymmetry": 0.16, "isotope": "17O", "quadrupole_coupling_size_MHz": 5.07, "highest_NQR_line_MHz": 1.51}, "O3": {"Vzz_1e21_V_per_m2": -2.59, "asymmetry": 0.99, "isotope": "17O", "quadrupole_coupling_size_MHz": 1.6, "highest_NQR_line_MHz": 0.425}, "O4": {"Vzz_1e21_V_per_m2": 7.56, "asymmetry": 0.17, "isotope": "17O", "quadrupole_coupling_size_MHz": 4.68, "highest_NQR_line_MHz": 1.4}}}, "ground_state": {"method": "r²SCAN", "program": "our DFT code", "energy_above_hull_meV_per_atom": 22, "magnetic_order_without_4f_moments": "none"}, "notes_on_the_results": {"notes": ["In 10²¹ V/m², Vzz comes out as −4.95 (asymmetry 0.34) at Dy. That isn't given as a value, since the 4f electrons are frozen as a round shell, which leaves out their own gradient.", "Where the asymmetry is near 1, Vzz's sign and axis say little."]}, "run_times": {"this_property": ["Our DFT code, r²SCAN single point with electric field gradients (52 atoms, 72 k-points): 31 s on 16 vCPUs (AMD EPYC)."]}}